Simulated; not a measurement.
{"formula": "K2Pd3Te4", "space_group": "Fmmm", "property": "orbital make-up of the electronic states", "method": {"name": "r²SCAN+rVV10, with Löwdin's projections of the states", "program": "our DFT code", "known_error": "In our tests on 61 crystals, our DFT code and VASP agreed within 0.05 eV on a centre and 1 point on a share nine times in ten, but another choice of orbitals often changes a share by 10 to 60% of itself, and typically moves a centre by 0.1 eV, or by 0.3 for an early metal's d and 0.7 for a metal's p."}, "notes": ["Our DFT code projects the states on free atoms' orbitals, made orthogonal by Löwdin's method, and our own script averages over energy, so counts and shares are approximate.", "A shell's centre is the mean energy of the middle 80% of its filled states, over all its element's atoms, and its marks are the means around their 10% and 90% points. Its count includes its share of the bonds, so a formally empty shell has one too.", "Energies are from the valence-band top, and states are counted down to −12 eV, or −17 for K 3p, Te 5s and Te 5p. A shell may have gaps between its marks, so its centre is a mean and needn't be a level. Weight in a distant band can pull a mark far out, and the centre too.", "The shares of the highest filled and the lowest empty state are means over any states that are degenerate with them. Those within 0.3 eV can differ, since a flatter band nearby can outweigh that state.", "The rest of the states lies in shells that aren't named, such as most elements' outer s, or in no orbital, as between the atoms. Most metals' empty p shells aren't projected on, so their neighbours' counts and shares take in part of that weight.", "These states are calculated without spin–orbit coupling, which would split Te 5p.", "The remaining notes are on the crystal's structure and ground state.", "Without spin–orbit coupling, a narrow gap in r²SCAN+rVV10 of a compound of Sb, Te, Hg or Tl can be too wide as well as too narrow."], "values": {"filled_shells": {"K 3p": {"electrons_per_atom": 6.0, "centre_eV": -14.97, "lower_mark_eV": -15.1, "upper_mark_eV": -14.9}, "Pd 4d": {"electrons_per_atom": 9.3, "centre_eV": -3.07, "lower_mark_eV": -4.8, "upper_mark_eV": -1.6}, "Te 5s": {"electrons_per_atom": 1.8, "centre_eV": -11.58, "lower_mark_eV": -12.4, "upper_mark_eV": -8.0}, "Te 5p": {"electrons_per_atom": 4.4, "centre_eV": -3.03, "lower_mark_eV": -5.1, "upper_mark_eV": -0.8}}, "shares_within_0.3_eV_of_the_valence_band_top_percent": {"Te 5p": 78, "Pd 4d": 20, "the rest": 2}, "shares_within_0.3_eV_of_the_conduction_band_bottom_percent": {"Te 5p": 54, "Pd 4d": 29, "Te 5s": 6, "the rest": 11}, "shares_of_the_highest_filled_state_percent": {"Te 5p": 82, "Pd 4d": 16, "the rest": 1}, "shares_of_the_lowest_empty_state_percent": {"Te 5p": 46, "Pd 4d": 31, "Te 5s": 9, "the rest": 15}}, "structure": {"cell": {"a": 6.457, "b": 12.017, "c": 13.525}, "sites": [["K", "8i", 0, 0, 0.3625], ["Pd", "4a", 0, 0, 0], ["Pd", "8e", 0.25, 0.25, 0], ["Te", "16m", 0, 0.161, 0.1314]], "relaxed_in": "r²SCAN+rVV10", "starting_structure": "a calculated one, made by putting other elements into a structure from the Materials Project or the Crystallography Open Database and relaxing it with the learned potential PET-OMat"}, "ground_state": {"method": "r²SCAN+rVV10", "program": "our DFT code", "energy_above_hull_meV_per_atom": 7, "magnetic_order": "none"}, "notes_on_the_results": {"notes": ["The highest energy at which K 3p holds most of the states is −14.91 eV, and the next band begins 2.10 eV above that."]}, "run_times": {"this_property": ["Our DFT code, r²SCAN+rVV10 single point with density of states (9 atoms, 6×6×6 k-mesh, 11×11×11 k-mesh for the density of states): 67 s on 16 vCPUs (Intel Xeon)."]}}